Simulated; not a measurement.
{"formula": "Sn2O(SO4)", "space_group": "P-42_1c", "property": "point defect", "of": {"defect": "F on O's site", "site": ["O", "8e", 0.1521, 0.321, 0.438]}, "method": {"name": "DD-RSH-CAM supercell at one k-point, with the atoms held where r²SCAN left them after a search in PBEsol, and corrected for its size", "program": "VASP 6.6.1, with our DFT code for the band gap and the permittivities, and pydefect 0.10.1 for the correction", "known_error": "Seventeen donors' levels were 0.19 eV from measured ones on average, but the six deeper than 0.1 eV were 0.4 off and the worst 1.7."}, "notes": ["VASP then ran DD-RSH-CAM on four of the defect's structures and on the perfect cell, with the atoms held. Those are the states that were stable in r²SCAN or might become so, and the hybrid hasn't tested any other charge. The valence-band top is the perfect cell's highest level, moved by r²SCAN's step from its k-point to the true top, and the gap of 5.8 eV is DD-RSH-CAM's by our DFT code. These values leave out spin–orbit coupling, which narrows the ground state's gap by 0.02 eV. DD-RSH-CAM's share of exact exchange falls from 100% at short range to 28% at long range, which is the inverse of the crystal's electronic permittivity, and is half way between at 0.4 Å.", "Only the nearest neighbours are listed, so longer bonds may be left out.", "In our tests on nine oxides of Zn, Cd or main-group metals, DD-RSH-CAM's gap was always wider than the measured one, by 0.7 eV on average. So this gap may be too wide, and levels may lie nearer one edge or both than is given.", "The remaining notes are on the crystal's structure and ground state.", "The gap in r²SCAN is typically 20 to 30% too narrow, by our tests."], "caution": "Some of these results are doubtful; see the notes after them.", "values": {"host_band_gap_eV": 5.82, "stable_charges": [1, -1], "transition_levels": [{"charges": "+1/-1", "above_valence_band_eV": 2.88, "below_conduction_band_eV": 2.94}]}, "structure": {"cell": {"a": 10.979, "c": 8.974}, "sites": [["Sn", "8e", 0.005, 0.1618, 0.1337], ["Sn", "8e", 0.0154, 0.2896, 0.757], ["S", "8e", 0.2072, 0.7925, 0.5078], ["O", "8e", 0.0169, 0.1266, 0.8881], ["O", "8e", 0.102, 0.8322, 0.5989], ["O", "8e", 0.1521, 0.321, 0.438], ["O", "8e", 0.1583, 0.7151, 0.0055], ["O", "8e", 0.1653, 0.1871, 0.65]], "relaxed_in": "r²SCAN", "starting_structure": "a calculated one from the Materials Project"}, "ground_state": {"method": "r²SCAN", "program": "our DFT code", "energy_above_hull_meV_per_atom": 164, "magnetic_order": "none"}, "notes_on_the_results": {"notes": ["Charges from +1 to −1 were calculated, in a supercell of 128 atoms whose images lie 14.2 Å apart. There, at one mean-value k-point, away from Γ, VASP relaxed 14 defect structures with PBEsol, and then, with r²SCAN, the best at each charge that the defect held. A relaxation stops, often at its first step in the second functional, once it is predicted to gain under 4 meV more in the first or 8 meV in the second, and that gain is counted. One that runs out of steps may have up to 50 meV left. The size correction (after Kumagai and Oba) uses a static permittivity of 15.7 to 17.3 by axis. Of three sites it is on the one that is lowest at a charge of +1, by 0.02 and 0.13 eV in PBEsol. Its other charges were started only there, and on another site its levels may differ. Of the five sites that O has, only three were calculated.", "As the Fermi level rises through the gap, the defect's charge goes from +1 to −1. (+1/−1) lies 2.88 eV above the valence-band top and 2.94 eV below the conduction-band bottom. It takes more than one electron at once (negative U), and there the charge 0 lies 1.13 eV higher.", "Counting from the valence-band top, the study from r²SCAN's energies, in HSE06's gap of 4.6 eV, has (+1/−1) at 1.68 eV. That puts (+1/−1) 2.91 eV below HSE06's conduction-band bottom.", "At a charge of +1, it has 1 S at 1.61 Å, where O had 1 S at 1.47 Å. At a charge of −1, it has 1 Sn at 2.12 Å, where O had 1 S at 1.47 Å (of which 1 S is now 3.26 Å away), and lies 0.9 Å off the site, and one S atom has moved 1.2 Å away from the defect's site.", "At a charge of +1, DD-RSH-CAM leaves a force of 2.0 eV/Å, net of any in the perfect cell, on an atom, so that state might gain up to some tenths of an eV by relaxing.", "The remaining notes are on the crystal's structure and ground state.", "Learned potentials relaxed some other structures of this formula and put them higher, and DFT didn't calculate them, so one may still be lower."]}, "run_times": {"this_property": ["Our DFT code, r²SCAN DFPT permittivity and Born charges with their ground state (64 atoms, 3×3×3 k-mesh, further k-points of its own for the field's response): 64 s on 16 vCPUs (Intel Xeon).", "Our DFT code, RPA@r²SCAN dielectric matrix at one q-point with its ground state (64 atoms, 1 k-point, 4,513 empty bands, 100 eV screening cutoff): 10 min on 16 vCPUs (Intel Xeon).", "Our DFT code, DD-RSH-CAM single point (64 atoms, 4 k-points): 4.6 min on 32 vCPUs (Intel Xeon).", "Our DFT code, r²SCAN single point, 2 runs (64 atoms): 30 s (3×3×3 k-mesh) and 2.2 min (54 k-points) on 4 vCPUs (Intel Xeon).", "Our DFT code, HSE06 single point (64 atoms, 4 k-points): 5.3 min on 32 vCPUs (Intel Xeon).", "Our DFT code, r²SCAN single point with band energies (64 atoms, 16 k-points, bands at 4 k-points): 25 s on 16 vCPUs (Intel Xeon).", "Our DFT code, r²SCAN DFPT Γ-point phonons, permittivity and Born charges with their ground state (64 atoms, 3×3×3 k-mesh, further k-points of its own for the field's response): 9.2 min on 16 vCPUs (AMD EPYC).", "pydefect, finite-size charge corrections, 19 runs: 2 to 3 s each on 4 vCPUs, summing to 40 s.", "Its runs, timed or not, include those on the perfect crystal, and the semilocal search for the defect's structures."]}}